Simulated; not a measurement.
{"formula": "Sc4Rh2InGa", "space_group": "R-3m", "property": "orbital make-up of the electronic states", "method": {"name": "r²SCAN, with Löwdin's projections of the states", "program": "our DFT code", "known_error": "In our tests on 61 crystals, our DFT code and VASP agreed within 0.05 eV on a centre and 1 point on a share nine times in ten, but another choice of orbitals often changes a share by 10 to 60% of itself, and typically moves a centre by 0.1 eV, or by 0.3 for an early metal's d and 0.7 for a metal's p."}, "notes": ["Our DFT code projects the states on free atoms' orbitals, made orthogonal by Löwdin's method, and our own script averages over energy, so counts and shares are approximate.", "A shell's centre is the mean energy of the middle 80% of its filled states, over all its element's atoms, and its marks are the means around their 10% and 90% points. Its count includes its share of the bonds, so a formally empty shell has one too.", "Energies are from the Fermi level, and states are counted down to −12 eV, or −17 for Sc 3d, In 5s, In 5p, Ga 4s and Ga 4p. A shell may have gaps between its marks, so its centre is a mean and needn't be a level. Weight in a distant band can pull a mark far out, and the centre too.", "Densities of states are of both spins, and are converged to about 5%, except beside narrow peaks and in dips. Those at the Fermi level are averaged over about 0.1 eV, so beside a steep edge they take in its tail.", "The rest of the states lies in shells that aren't named, such as most elements' outer s, or in no orbital, as between the atoms. Most metals' empty p shells aren't projected on, so their neighbours' counts and shares take in part of that weight.", "The d shell of Sc is wide enough to take in part of the neighbours' states, so its weight in the filled states and at the Fermi level can be too high.", "These states are calculated without spin–orbit coupling, which would split In 5p."], "values": {"filled_shells": {"Sc 3d": {"electrons_per_atom": 1.8, "centre_eV": -2.12, "lower_mark_eV": -4.7, "upper_mark_eV": -0.4}, "Rh 4d": {"electrons_per_atom": 8.4, "centre_eV": -2.61, "lower_mark_eV": -3.4, "upper_mark_eV": -1.5}, "In 5s": {"electrons_per_atom": 1.2, "centre_eV": -6.35, "lower_mark_eV": -7.4, "upper_mark_eV": -2.4}, "In 5p": {"electrons_per_atom": 2.7, "centre_eV": -2.56, "lower_mark_eV": -4.3, "upper_mark_eV": -0.7}, "Ga 4s": {"electrons_per_atom": 1.3, "centre_eV": -6.8, "lower_mark_eV": -7.8, "upper_mark_eV": -2.6}, "Ga 4p": {"electrons_per_atom": 2.7, "centre_eV": -2.54, "lower_mark_eV": -4.3, "upper_mark_eV": -0.7}}, "states_at_the_fermi_level_per_eV_per_atom": 0.53, "mean_states_per_eV_per_atom_in_ranges_from_the_fermi_level": {"−1.5 to 0 eV": 0.57, "−0.3 to 0 eV": 0.5, "0 to 0.3 eV": 0.51, "0 to 1.5 eV": 1.05}, "shares_at_the_fermi_level_percent": {"Sc 3d": 47, "Rh 4d": 24, "Ga 4p": 10, "In 5p": 8, "In 5s": 1, "Ga 4s": 1, "the rest": 10}, "states_at_the_fermi_level_per_eV_per_atom_of_its_element": {"Sc 3d": 0.49, "Rh 4d": 0.5, "In 5s": 0.048, "In 5p": 0.32, "Ga 4s": 0.035, "Ga 4p": 0.4}}, "structure": {"cell": {"a": 4.711, "c": 23.104}, "sites": [["Sc", "6c", 0, 0, 0.1284], ["Sc", "6c", 0, 0, 0.3787], ["Rh", "6c", 0, 0, 0.2513], ["In", "3a", 0, 0, 0], ["Ga", "3b", 0, 0, 0.5]], "relaxed_in": "r²SCAN", "starting_structure": "a calculated one from the Alexandria database"}, "ground_state": {"method": "r²SCAN", "program": "our DFT code", "energy_above_hull_meV_per_atom": 102, "magnetic_order": "none"}, "notes_on_the_results": {"notes": ["Within 1.5 eV of the Fermi level the density of states, per eV and atom and averaged over about 0.1 eV, is highest (1.72) at +1.20 eV. Within 1.5 eV of the Fermi level it is lowest (0.48) at −0.25 eV."]}, "run_times": {"this_property": ["Our DFT code, r²SCAN single point with density of states (8 atoms, 9×9×9 k-mesh, 16×16×16 k-mesh for the density of states): 48 s on 16 vCPUs (Intel Xeon)."]}}